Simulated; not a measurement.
{"series": "Capture at the levels of Al_Hf–Cu_i in monoclinic HfO₂", "what_changes": "the charge", "about": "These values are gathered from the members' own records, and the series may have further members that aren't given here. A pair of members is compared in the methods that have both. The methods disagree on it if two put it in opposite orders, each by more than any stated margin, and it's otherwise too close to tell if one is within that margin. Signs are counted likewise. A percentage is null where the mean size is within the margin. Agreement between methods doesn't show that they're right.", "quantities": [{"quantity": "the level above the valence band, in eV", "methods_and_checks": ["DFT, in supercells of 120 to 224 sites, with the screened hybrid HSE06, r²SCAN with 1/ε∞ of exact exchange (DD-r²SCAN), the middle-range hybrid HISS and plain r²SCAN. Each has its own band edges and its own curves, along the line between the two charges' minima. A small v is a vacancy. HSE06's levels passed their lab check, missing 55 measured ones, mostly in Si, Ge and GaN, by 0.13 eV on average (10% of the gap), while HISS's and r²SCAN's failed it. HSE06's differences within a host missed by 0.14 eV, nearly their own mean size, its only three in oxides were about 0.4 eV too shallow, and no gate oxide or silicon nitride was checked."], "members": [{"member": "(+3/+2)", "note": "Its own record has further notes. It's outside the gap in r²SCAN.", "HSE06": 0.22, "DD-r²SCAN": 0.69, "HISS": 0.67, "r²SCAN": -0.34}, {"member": "(+2/+1)", "DD-r²SCAN": 1.22, "HISS": 1.2}, {"member": "(+1/0)", "HSE06": 2.87, "DD-r²SCAN": 3.49, "HISS": 3.44, "r²SCAN": 2.11}, {"member": "(0/-1)", "note": "-1 is never the stable charge. Its own record has further notes. It's outside the gap in r²SCAN.", "HSE06": 5.66, "DD-r²SCAN": 6.18, "HISS": 6.44, "r²SCAN": 4.78}, {"member": "(-1/-2)", "note": "-1 is never the stable charge.", "HSE06": 4.89, "DD-r²SCAN": 5.43, "HISS": 5.65, "r²SCAN": 4.04}]}, {"quantity": "the mean of the two charges' relaxation energies, in eV", "methods_and_checks": ["DFT, in supercells of 120 to 224 sites, with the screened hybrid HSE06, r²SCAN with 1/ε∞ of exact exchange (DD-r²SCAN), the middle-range hybrid HISS and plain r²SCAN. Each has its own band edges and its own curves, along the line between the two charges' minima. A small v is a vacancy. These missed their lab check: 20 in HSE06, mostly in GaN, were too large by 0.17 eV on average (53% of their mean), as an offset and not a factor, though changes within a host were good to 28%."], "members": [{"member": "(+3/+2)", "note": "Its own record has further notes. HSE06's, DD-r²SCAN's and r²SCAN's rest on an extended curve.", "HSE06": 1.16, "DD-r²SCAN": 1.27}, {"member": "(+2/+1)", "HSE06": 1.14, "DD-r²SCAN": 1.18, "HISS": 1.27, "r²SCAN": 0.94}, {"member": "(+1/0)", "HSE06": 1.49, "DD-r²SCAN": 1.53, "HISS": 1.61, "r²SCAN": 1.33}, {"member": "(0/-1)", "note": "-1 is never the stable charge. Its own record has further notes. HSE06's, DD-r²SCAN's, HISS's and r²SCAN's rest on an extended curve."}, {"member": "(-1/-2)", "note": "-1 is never the stable charge.", "HSE06": 0.97, "DD-r²SCAN": 1.01, "HISS": 1.05}]}, {"quantity": "the classical barrier to capturing an electron, in eV, where the level is in the gap and the curves give one under 2.5", "methods_and_checks": ["DFT, in supercells of 120 to 224 sites, with the screened hybrid HSE06, r²SCAN with 1/ε∞ of exact exchange (DD-r²SCAN), the middle-range hybrid HISS and plain r²SCAN. Each has its own band edges and its own curves, along the line between the two charges' minima. A small v is a vacancy. These missed their lab check: half of 16 in HSE06 were 0.12 to 2.3 eV where the measured activation energy is under 0.09, so a high one doesn't show that the real capture is slow."], "members": [{"member": "(+3/+2)", "note": "Its own record has further notes. HSE06's is over 2.5."}, {"member": "(+2/+1)", "note": "HSE06's is over 2.5."}, {"member": "(+1/0)"}, {"member": "(0/-1)", "note": "-1 is never the stable charge. Its own record has further notes. HSE06's, DD-r²SCAN's and HISS's rest on an extended curve."}, {"member": "(-1/-2)", "note": "-1 is never the stable charge.", "HSE06": 0.0, "DD-r²SCAN": 0.01, "HISS": 0.0, "r²SCAN": 0.03}]}, {"quantity": "the classical barrier to capturing a hole, in eV, where the level is in the gap and the curves give one under 2.5", "methods_and_checks": ["DFT, in supercells of 120 to 224 sites, with the screened hybrid HSE06, r²SCAN with 1/ε∞ of exact exchange (DD-r²SCAN), the middle-range hybrid HISS and plain r²SCAN. Each has its own band edges and its own curves, along the line between the two charges' minima. A small v is a vacancy. These missed their lab check: half of 16 in HSE06 were 0.12 to 2.3 eV where the measured activation energy is under 0.09, so a high one doesn't show that the real capture is slow."], "members": [{"member": "(+3/+2)", "note": "Its own record has further notes. DD-r²SCAN's rests on an extended curve.", "DD-r²SCAN": 0.06, "HISS": 0.09}, {"member": "(+2/+1)", "HSE06": 0.01, "DD-r²SCAN": 0.0, "HISS": 0.0, "r²SCAN": 0.02}, {"member": "(+1/0)", "note": "HSE06's, DD-r²SCAN's, HISS's and r²SCAN's rest on an extended curve."}, {"member": "(0/-1)", "note": "-1 is never the stable charge. Its own record has further notes. HSE06's is over 2.5."}, {"member": "(-1/-2)", "note": "-1 is never the stable charge. HSE06's is over 2.5."}]}]}